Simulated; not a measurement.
{"material": "amorphous Lu₀.₈Si₀.₂O₀.₉₇N₀.₄₂ on GaN", "family": "amorphous insulators on GaN and silicon carbide", "design": {"channel": "GaN", "host": "Lu", "guest": "Si", "share": 0.2, "nitrogen": 0.3}, "what": "one cell of amorphous Lu₀.₈Si₀.₂O₀.₉₇N₀.₄₂", "formula": "Lu35N19O42Si9", "method": "Quenched from the melt with the learned potential PET-MAD, which also gave the vibrations, and relaxed with its cell in r²SCAN (our DFT code). The gap with vibrations is from one snapshot, so its difference from the gap at rest is noisy. A gap is at Γ. It passes over one filled level for every 20 anions, and up to as many empty ones that are spread over fewer than ten atoms. The optical permittivity is from r²SCAN in VASP.", "check_against_measurements": {"summary": "Barriers for holes were compared with 18 photoemission values from three groups, mostly of simple oxides on GaN. A change of insulator within one group's values was 0.63 eV off, against 1.03 eV for predicting no change, but among the metal oxides alone it was hardly better than predicting no change. Barriers for electrons failed the same check (1.6 eV off, no better than no change), and oxynitrides, the interface's own dipole and the other properties are unchecked.", "properties": {"barrier for holes": {"bar": "missed, with an error in a change of 0.63 eV, where 0.5 was allowed and predicting no change gives 1.03", "least_change_taken_as_resolved": "0.65 eV"}}, "failed": {"barrier for electrons": "an error in a change of 1.63 eV, against a bar of 0.50 and 1.60 for predicting no change"}}, "known_limit": "Against 12 measured cases on GaN and SiC, ten of this method's conduction edges were within about 0.8 eV, as often high as low. MgO's was about 3 eV too low, and that of an oxide of Al and Ti 1.5 eV too high. So a change in the barrier for electrons between insulators was no better than predicting none.", "caveats": ["By our own rule, a cell is partly crystallised if its cations' strongest Bragg peak is over half a perfect crystal's. Glassy ones have 0.15 to 0.4 of it, and some lie between.", "The hybrid's gaps of these glasses can miss those of real films by about 2 eV either way. Silica's is 9.9 eV against a measured 8.9 (Afanas'ev and Stesmans, 2000), and MgO's barriers on GaN are 2.3 eV for holes and 0.1 for electrons, against a measured 1.2 and 2.8 (Supardan and colleagues, 2019)."], "quench_ps": 14.4, "partly_crystallised": false, "density_g_cm3": 8.237, "optical_permittivity_zz": 4.085, "gap_ev": {"r2scan": 2.872, "hse06": 3.719, "dielectric_dependent_pbe0": 4.399, "dielectric_dependent_pbe0_with_vibrations": 4.324}, "cations": {"Lu": {"anions_around": 5.8, "median_bond_angstrom": 2.249}, "Si": {"anions_around": 4.0, "median_bond_angstrom": 1.679}}, "largest_force_left_ev_angstrom": 0.023, "structure_from_learned_potential": {"lattice_angstrom": [[11.377, 0.0, 0.0], [0.0, 11.377, 0.0], [0.0, 0.0, 11.377]], "sites_fractional": [["O", 0.3509, 0.4751, 0.3012], ["O", 0.7185, 0.588, 0.6135], ["O", 0.7714, 0.8505, 0.0923], ["Si", 0.3781, 0.0906, 0.4588], ["N", 0.249, 0.6014, 0.6409], ["N", 0.5881, 0.863, 0.603], ["Si", 0.782, 0.6451, 0.4954], ["Lu", 0.8084, 0.6469, 0.2316], ["Lu", 0.0106, 0.1429, 0.7639], ["O", 0.8363, 0.8219, 0.7379], ["Lu", 0.859, 0.4395, 0.6597], ["O", 0.9144, 0.587, 0.4963], ["N", 0.1037, 0.4164, 0.1351], ["Lu", 0.9454, 0.9183, 0.5131], ["Lu", 0.5784, 0.4812, 0.8021], ["O", 0.0447, 0.8022, 0.6676], ["Lu", 0.364, 0.0109, 0.1645], ["Si", 0.3589, 0.4154, 0.9362], ["N", 0.5767, 0.3371, 0.3178], ["O", 0.3589, 0.6659, 0.1665], ["Lu", 0.4302, 0.2442, 0.6759], ["Lu", 0.5002, 0.5942, 0.2892], ["Lu", 0.1825, 0.937, 0.6508], ["O", 0.7613, 0.4152, 0.8162], ["N", 0.8679, 0.4563, 0.2295], ["N", 0.2344, 0.8707, 0.1103], ["Lu", 0.0632, 0.7679, 0.0564], ["O", 0.4784, 0.7578, 0.3809], ["O", 0.6423, 0.633, 0.1621], ["N", 0.1018, 0.2177, 0.9859], ["Lu", 0.8395, 0.0072, 0.1948], ["O", 0.9088, 0.408, 0.9964], ["O", 0.8117, 0.3492, 0.4978], ["O", 0.0761, 0.7253, 0.2382], ["Lu", 0.9711, 0.4319, 0.3905], ["N", 0.0302, 0.2573, 0.3774], ["Lu", 0.6263, 0.4276, 0.482], ["N", 0.2636, 0.3283, 0.6189], ["O", 0.8713, 0.181, 0.1131], ["Lu", 0.8548, 0.5644, 0.9075], ["N", 0.9587, 0.5881, 0.7413], ["O", 0.1884, 0.0817, 0.1956], ["O", 0.479, 0.5564, 0.4821], ["Lu", 0.3059, 0.474, 0.4981], ["Lu", 0.1272, 0.9047, 0.2897], ["Lu", 0.1613, 0.0372, 0.9958], ["Lu", 0.6082, 0.767, 0.0361], ["N", 0.7934, 0.7887, 0.4707], ["O", 0.2178, 0.6848, 0.9779], ["N", 0.3352, 0.3285, 0.0577], ["Lu", 0.1575, 0.2078, 0.509], ["O", 0.6372, 0.9334, 0.3622], ["Lu", 0.5872, 0.1381, 0.349], ["Lu", 0.3259, 0.6601, 0.8157], ["O", 0.7089, 0.5836, 0.386], ["O", 0.4943, 0.15, 0.1758], ["O", 0.3376, 0.8372, 0.7215], ["Si", 0.9629, 0.4665, 0.115], ["N", 0.8338, 0.0902, 0.8311], ["O", 0.5226, 0.1078, 0.7904], ["O", 0.3679, 0.0479, 0.9749], ["O", 0.9605, 0.7586, 0.8977], ["Lu", 0.6656, 0.7431, 0.7338], ["Lu", 0.687, 0.0345, 0.7166], ["O", 0.5099, 0.876, 0.1781], ["O", 0.5008, 0.646, 0.7283], ["O", 0.6575, 0.2809, 0.024], ["O", 0.9992, 0.3236, 0.6998], ["Si", 0.1761, 0.3425, 0.0146], ["O", 0.9407, 0.6094, 0.0791], ["Lu", 0.8456, 0.9162, 0.9215], ["Lu", 0.437, 0.7288, 0.5707], ["N", 0.2162, 0.4346, 0.8977], ["Si", 0.6922, 0.8992, 0.4996], ["O", 0.7597, 0.1548, 0.3032], ["O", 0.6853, 0.6419, 0.8985], ["O", 0.3171, 0.2007, 0.3856], ["Si", 0.9545, 0.7363, 0.755], ["Lu", 0.7321, 0.3138, 0.1974], ["O", 0.4213, 0.7866, 0.965], ["N", 0.1398, 0.5236, 0.4119], ["Lu", 0.047, 0.2045, 0.1945], ["N", 0.9608, 0.9905, 0.3321], ["Lu", 0.4916, 0.1974, 0.9824], ["O", 0.4344, 0.5358, 0.9266], ["O", 0.4467, 0.3322, 0.8516], ["O", 0.499, 0.1454, 0.5177], ["O", 0.1356, 0.0084, 0.8151], ["O", 0.2938, 0.0664, 0.5697], ["Lu", 0.4447, 0.9384, 0.8402], ["Lu", 0.0999, 0.665, 0.5316], ["Lu", 0.8199, 0.2515, 0.9402], ["Lu", 0.3972, 0.3074, 0.2446], ["O", 0.5585, 0.3726, 0.6466], ["Lu", 0.1469, 0.441, 0.7239], ["Si", 0.5072, 0.8813, 0.321], ["O", 0.1387, 0.843, 0.4695], ["N", 0.7686, 0.022, 0.5409], ["O", 0.9895, 0.9499, 0.0516], ["Si", 0.3147, 0.7555, 0.0627], ["Lu", 0.197, 0.5656, 0.2383], ["O", 0.6356, 0.8906, 0.8654], ["Lu", 0.8812, 0.1649, 0.4553], ["N", 0.4083, 0.9861, 0.3592], ["N", 0.0336, 0.0765, 0.5879]]}, "structure_after_r2scan": {"lattice_angstrom": [[11.319, 0.066, 0.024], [0.066, 11.366, -0.052], [0.024, -0.052, 11.463]], "sites_fractional": [["O", 0.3512, 0.4765, 0.2986], ["O", 0.7184, 0.5892, 0.6157], ["O", 0.7716, 0.8487, 0.0937], ["Si", 0.3756, 0.0934, 0.4571], ["N", 0.2516, 0.6025, 0.6382], ["N", 0.5867, 0.8623, 0.6069], ["Si", 0.781, 0.6444, 0.4973], ["Lu", 0.8077, 0.6517, 0.2342], ["Lu", 0.0097, 0.1413, 0.7609], ["O", 0.8345, 0.8157, 0.7416], ["Lu", 0.8611, 0.4397, 0.6595], ["O", 0.9146, 0.5859, 0.5017], ["N", 0.1056, 0.4188, 0.1333], ["Lu", 0.9438, 0.9155, 0.5114], ["Lu", 0.5807, 0.4798, 0.8018], ["O", 0.0431, 0.8026, 0.6668], ["Lu", 0.3633, 0.0096, 0.1616], ["Si", 0.3604, 0.4172, 0.9353], ["N", 0.5755, 0.3374, 0.3157], ["O", 0.3589, 0.6654, 0.1645], ["Lu", 0.4331, 0.2444, 0.6745], ["Lu", 0.5, 0.5934, 0.2894], ["Lu", 0.1831, 0.936, 0.6475], ["O", 0.7656, 0.4147, 0.8166], ["N", 0.8694, 0.4589, 0.2304], ["N", 0.2335, 0.8714, 0.11], ["Lu", 0.0626, 0.7705, 0.0587], ["O", 0.471, 0.7574, 0.3835], ["O", 0.642, 0.634, 0.1648], ["N", 0.1028, 0.2204, 0.9835], ["Lu", 0.8468, 0.007, 0.1914], ["O", 0.9075, 0.41, 0.9987], ["O", 0.8118, 0.349, 0.4974], ["O", 0.0759, 0.7286, 0.2399], ["Lu", 0.9692, 0.432, 0.3912], ["N", 0.03, 0.256, 0.3781], ["Lu", 0.6269, 0.4254, 0.4807], ["N", 0.2672, 0.3307, 0.6202], ["O", 0.8752, 0.185, 0.1156], ["Lu", 0.8568, 0.566, 0.9084], ["N", 0.9646, 0.5855, 0.7428], ["O", 0.1903, 0.0857, 0.1933], ["O", 0.4793, 0.5548, 0.4812], ["Lu", 0.3073, 0.471, 0.4968], ["Lu", 0.1318, 0.9058, 0.2936], ["Lu", 0.1592, 0.0387, 0.9922], ["Lu", 0.6075, 0.7655, 0.0388], ["N", 0.7908, 0.787, 0.4693], ["O", 0.2178, 0.6854, 0.9774], ["N", 0.3366, 0.3298, 0.0546], ["Lu", 0.1542, 0.2113, 0.5152], ["O", 0.6299, 0.9318, 0.3686], ["Lu", 0.5839, 0.1378, 0.3422], ["Lu", 0.3246, 0.6601, 0.8152], ["O", 0.7102, 0.5809, 0.388], ["O", 0.4929, 0.1498, 0.1715], ["O", 0.3365, 0.8362, 0.7228], ["Si", 0.9632, 0.4689, 0.1157], ["N", 0.8343, 0.0886, 0.8328], ["O", 0.5211, 0.1072, 0.79], ["O", 0.3666, 0.049, 0.9734], ["O", 0.9657, 0.7591, 0.8969], ["Lu", 0.6622, 0.7418, 0.7366], ["Lu", 0.6865, 0.0317, 0.7181], ["O", 0.5087, 0.8727, 0.1828], ["O", 0.5, 0.6423, 0.7291], ["O", 0.6584, 0.2771, 0.0262], ["O", 0.005, 0.3214, 0.6911], ["Si", 0.1775, 0.3446, 0.0116], ["O", 0.9407, 0.6117, 0.0804], ["Lu", 0.8431, 0.9137, 0.9216], ["Lu", 0.4348, 0.7245, 0.5724], ["N", 0.2175, 0.4356, 0.8951], ["Si", 0.6891, 0.8983, 0.5021], ["O", 0.7586, 0.1508, 0.3014], ["O", 0.6849, 0.6409, 0.9004], ["O", 0.3148, 0.2057, 0.3871], ["Si", 0.9569, 0.7342, 0.7555], ["Lu", 0.7349, 0.3131, 0.1983], ["O", 0.4216, 0.7877, 0.9662], ["N", 0.14, 0.5229, 0.4112], ["Lu", 0.0516, 0.2114, 0.1937], ["N", 0.9618, 0.9881, 0.332], ["Lu", 0.49, 0.198, 0.9814], ["O", 0.4354, 0.5371, 0.9266], ["O", 0.4495, 0.3335, 0.8503], ["O", 0.4985, 0.146, 0.513], ["O", 0.1378, 0.0106, 0.8118], ["O", 0.2923, 0.0686, 0.5684], ["Lu", 0.444, 0.9382, 0.8403], ["Lu", 0.1005, 0.6643, 0.5318], ["Lu", 0.8219, 0.2515, 0.9427], ["Lu", 0.3929, 0.3071, 0.2429], ["O", 0.5633, 0.3703, 0.6461], ["Lu", 0.1474, 0.4435, 0.7235], ["Si", 0.5009, 0.8809, 0.3247], ["O", 0.1423, 0.8418, 0.4708], ["N", 0.768, 0.0197, 0.5423], ["O", 0.9876, 0.9524, 0.0496], ["Si", 0.3144, 0.755, 0.0623], ["Lu", 0.1955, 0.5672, 0.2386], ["O", 0.6352, 0.8917, 0.8691], ["Lu", 0.8795, 0.1624, 0.4528], ["N", 0.4004, 0.9874, 0.3569], ["N", 0.0327, 0.0739, 0.5862]]}, "run_times": ["r²SCAN and HSE06 on the channel's crystal in our DFT code (4 atoms): 11 s on 16 vCPUs (Intel Xeon).", "melt, quench and vibrations of the glass with PET-MAD, 6 runs (105 atoms): 986 to 1,504 s each on 4 vCPUs (Intel Xeon).", "r²SCAN relaxation of the glass in our DFT code, 6 runs (105 atoms): 162 to 919 s each on 16 vCPUs (AMD EPYC, Intel Xeon).", "levels of the glass in our DFT code, once with HSE06 and twice with dielectric-dependent PBE0, 6 runs (105 atoms): 546 to 1,003 s each on 16 vCPUs (AMD EPYC, Intel Xeon).", "melt and quench of the insulator on the channel with PET-MAD, 10 runs (288 atoms): 744 to 1,482 s each on 16 vCPUs (AMD EPYC, Intel Xeon).", "r²SCAN relaxation of the stack in our DFT code, 10 runs (378 atoms): 532 to 1,334 s each on 16 vCPUs (AMD EPYC, Intel Xeon)."]}